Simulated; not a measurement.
{"property": "adsorption energy", "adsorbate": "SiH3(NMe2)", "adsorbate_name": "(dimethylamino)silane", "adsorbate_formula": "C2H9NSi", "surface": "bare W(110)", "series": ["Adsorption of the dimethylaminosilanes on bare W(110), changing the number of amino groups", "Adsorption of the monoaminosilanes on bare W(110), changing the amino group", "Adsorption of SiH3(NMe2) on the close-packed faces of bare metals, changing the metal", "Adsorption of SiH3(NMe2) on the metals, nitrides and oxides that meet in selective deposition, changing the surface"], "definition": "The energy of the slab with one adsorbate, less those of the relaxed clean slab and the free adsorbate, so that a negative one means binding. It has no zero-point, thermal or spin–orbit term.", "method": "Plane-wave PAW DFT, with a dipole correction and Gaussian smearing of 0.2 eV, extrapolated to none. r²SCAN+rVV10 relaxed the slabs at a cutoff of 570 eV with a Γ-centred 3×3 mesh. rev-vdW-DF2 and vdW-DF2 each relaxed the lowest structure and its references again, with no search of its own (so a looser form may be lower in it) and with the slab scaled to its own lattice, at 510 eV (570 for vdW-DF2). The free adsorbate is in a box, at Γ with 0.01 eV of smearing, relaxed from a conformer that the learned potential OrbMol chose. The DFT code's cutoffs are the middle of a smooth edge, and its single points have its search for lower electronic states. The slab's runs have no spin.", "slab": "The slab was cut from the bulk crystal, with 4 atomic layers. The lowest 2 are held at the bulk's places. Its cell has 64 W, and one adsorbate on one side, which is 0.88 per nm².", "search": "The learned potential PET-MAD with D3 and another learned potential proposed poses from 240 starts and 48 further moves. DFT took a few steps in 8 trials, and went on to relax 3. The search was for the whole molecule, and didn't look for its reactions, whose products may lie much lower. Starts were put in contact, so a barrier may lie between the gas and a structure here.", "known_errors": "Against 16 measured energies of NH₃ and small organic molecules on Cu, Ag, Au and Pt, r²SCAN+rVV10 failed our check. It missed them by 0.22 eV on average (31% of their mean), always binding too strongly, and changes between like cases by 0.22 eV (42%). The other methods' errors in the energies were 11% in rev-vdW-DF2, 34% in vdW-DF2 and 55% in RPBE (4 cases). None of those adsorbates had Si. Against the RPA on its own structures, on Cu, Ru, Mo and TiN, r²SCAN+rVV10 bound molecules more strongly by 0.42 eV on average (44%, in 38 cases), and atoms and radicals by 0.45 eV (12%, in 17). rev-vdW-DF2 did so by 21% and 13%. In 70 random cases, two searches that were at least as thorough as this one differed by over 0.05 eV in five (by up to 1.2 eV, or about 50%), and in a sixth only one of them found a minimum with the molecule whole. So a lower structure is missed in a few per cent or more. In 25 cases, 1.3 to 2 times the area moved the energy by 0.02 eV on average (1%), and 0.19 at most. On ten metallic faces two more held layers moved CO's and O's energies by 0.06 eV on average (2%), and by 0.13 at most.", "adsorption_energy_eV": {"r²SCAN+rVV10": -3.74, "rev-vdW-DF2": -3.28, "vdW-DF2": -1.93}, "agreement": "The 3 functionals agree on the sign. They span 1.81 eV, or 48% of r²SCAN+rVV10's value.", "log10_of_the_desorption_rate_per_s": {"about": "Only an estimate, which takes the binding energy for the barrier. Its prefactor of 1e16 per second is assumed, and could be off by two or three powers of ten. Each 0.1 eV of error in the energy is about another, and r²SCAN+rVV10 mostly binds too strongly, so the true rate is probably higher, and may lie outside the range. A reaction may come first.", "150 °C": {"r²SCAN+rVV10": -29, "range_over_the_functionals": [-29, -7]}, "300 °C": {"r²SCAN+rVV10": -17, "range_over_the_functionals": [-17, -1]}}, "in_r²SCAN+rVV10": {"geometry": {"about": "A bond here is a distance within 0.4 Å of the sum of two covalent radii, or 0.3 Å with H.", "binding": "Its Si is bonded to 2 W of the surface; 2 of its H are each bonded to 1 W of the surface; its N is bonded to 1 W of the surface.", "bonds_to_the_surface": {"adsorbate Si (which had bonds to 3 H and 1 N) to surface W": {"ang": [2.54, 2.54], "bond_index_ICOBI": [0.4, 0.4]}, "adsorbate H (which had bonds to 1 Si) to surface W": {"ang": [1.81, 1.81], "bond_index_ICOBI": [0.33, 0.33]}, "adsorbate N (which had bonds to 2 C and 1 Si) to surface W": {"ang": [2.29], "bond_index_ICOBI": [0.4]}}, "height_of_its_lowest_Si_over_the_outermost_W_ang": 2.0, "its_most_changed_bonds_free_and_adsorbed_ang": {"Si–H": [[1.483, 1.719], [1.483, 1.719], [1.496, 1.491]], "Si–N": [[1.717, 1.849]], "C–N": [[1.45, 1.477], [1.45, 1.477]]}, "angles_free_and_adsorbed_deg": {"at its bonded N": [[112.9, 120.3, 120.3], [106.9, 115.2, 115.5]]}, "largest_move_in_the_slab_but_for_H_ang": {"W": 0.14}, "shortest_distance_to_its_periodic_images_ang": 6.55}, "parts_of_the_energy_eV": {"straining_the_slab": 0.21, "straining_the_adsorbate": 2.23, "joining_the_two_in_those_shapes": -6.18}, "rVV10's_term_within_the_whole_eV": -0.59, "bader_charges_e": {"net_on_the_adsorbate's_atoms": -0.65, "at_its_closest_bonds_before_and_after": {"adsorbate Si (which had bonds to 3 H and 1 N)": [2.9, 1.92], "adsorbate H (which had bonds to 1 Si)": [-0.7, -0.58], "adsorbate N (which had bonds to 2 C and 1 Si)": [-1.54, -1.44], "surface W": [-0.06, 0.15]}}, "dipole_of_the_free_adsorbate_debye": 1.03, "work_function_clean_and_covered_eV": [4.99, 4.22], "d_band_centre_of_the_clean_site_from_the_fermi_level_eV": {"W": 0.0}, "other_relaxed_structures": [{"binding": "Its Si is bonded to 2 W of the surface; 2 of its H are each bonded to 1 W of the surface; its N is bonded to 1 W of the surface.", "closest_bonds": ["adsorbate Si (which had bonds to 3 H and 1 N) to surface W, 2.50 Å", "adsorbate Si (which had bonds to 3 H and 1 N) to surface W, 2.53 Å"], "energy_from_the_same_zero_eV": -3.63}, {"binding": "Its Si is bonded to 3 W of the surface; 3 of its H are each bonded to 1 W of the surface.", "closest_bonds": ["adsorbate Si (which had bonds to 3 H and 1 N) to surface W, 2.50 Å", "adsorbate Si (which had bonds to 3 H and 1 N) to surface W, 2.52 Å"], "energy_from_the_same_zero_eV": -3.51}], "structure": {"about": "In Å, from the slab's nearest atom, with z along the outward normal.", "cell_ang": [[10.951, 0.0, 0.0], [-3.65, 10.325, 0.0], [0.0, 0.0, 28.0]], "adsorbate": ["Si 1.13 1.16 1.96", "H 0.07 -0.19 1.80", "H 2.05 2.60 1.80", "H 0.58 1.55 3.29", "C 3.70 0.79 3.08", "N 2.61 0.11 2.35", "C 2.32 -1.14 3.08", "H 4.60 0.18 3.04", "H 3.41 0.94 4.12", "H 3.92 1.76 2.63", "H 3.19 -1.80 3.04", "H 2.09 -0.91 4.12", "H 1.47 -1.66 2.63"], "nearest_atoms_of_the_slab": ["W 0.00 0.00 0.00", "W 1.85 2.61 0.00", "W 2.82 -0.03 0.07", "W 4.61 2.59 -0.07", "W 0.94 -2.60 -0.07", "W -0.91 2.61 -0.03", "W 3.68 -2.59 -0.05", "W 5.52 0.01 -0.05", "W -2.73 0.02 -0.05", "W 0.92 5.18 -0.05", "W -1.80 -2.57 -0.06", "W 3.67 5.17 -0.06"]}}, "as_the_other_functionals_relaxed_it": {"rev-vdW-DF2": {"lattice_longer_by_percent": 0.3, "bond_from_its_Si_to_W_ang": 2.56}, "vdW-DF2": {"lattice_longer_by_percent": 2.7, "bond_from_its_Si_to_W_ang": 2.62}}, "orbital_levels_from_the_vacuum_eV": {"about": "An empty level within 1.2 eV of the vacuum is left out.", "r²SCAN+rVV10": {"free_adsorbate": {"highest_filled": -5.36}}}, "runs_below": "They are those on the slab with its adsorbate, and any that ran out of memory. The references' had like inputs, and are left out with their warnings. The first steps were stopped after six on purpose, which the DFT code can call a failure.", "run_times": ["relaxations with a learned potential, and not DFT (77 atoms): 30 s on one shared H100.", "search for poses with the learned potential PET-MAD-S 1.6.0 and D3 (77 atoms): 879 s on 16 vCPUs (AMD EPYC).", "r²SCAN+rVV10 first steps from several poses in the DFT code, 2 runs (77 atoms): 1,968 to 2,065 s each on 8 vCPUs (AMD EPYC).", "r²SCAN+rVV10 relaxation, 2 runs (77 atoms): 577 to 1,090 s each on 8 vCPUs (AMD EPYC, Intel Xeon).", "run in the DFT code that needed more memory, 2 runs: 329 to 1,363 s each on 8 vCPUs (AMD EPYC, Intel Xeon).", "r²SCAN+rVV10 single point (77 atoms): 628 s on 16 vCPUs (AMD EPYC).", "r²SCAN+rVV10 single point, 2 runs (77 atoms): 471 to 493 s each on 8 vCPUs (AMD EPYC).", "rev-vdW-DF2 relaxation (77 atoms): 310 s on 8 vCPUs (AMD EPYC).", "rev-vdW-DF2 single point (77 atoms): 142 s on 8 vCPUs (AMD EPYC).", "vdW-DF2 relaxation (77 atoms): 496 s on 8 vCPUs (AMD EPYC).", "vdW-DF2 single point (77 atoms): 91 s on 16 vCPUs (AMD EPYC)."]}